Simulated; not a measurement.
{"subject": "A step of wet etching: the Si–Si bond of Si(SiH₃)₂F–SiH₃, attacked in water by F⁻, with 3 further water molecules", "context": "The cluster is a free molecule that stands for one site of silicon, with no lattice to hold it. The etchant is met in ammonium fluoride and buffered HF. Clusters and etchants are crossed systematically, so this needn't be a workable etch, and one step's rate isn't a film's etch rate.", "cluster_smiles": "F[Si:1]([SiH3])([SiH3])[SiH3:2]", "etchant_smiles": "[F-:3]", "numbered_atoms": "1 is the centre, 2 leaves it, and 3 or an atom like it attacks. Protons on N, O, S and halogens are free to move, so the names are of the starting forms.", "total_charge": -1, "method": {"search": "A learned potential (OrbMol-v2), with a correction for the solvent that we fitted to DFT, searched at random for the complexes, intermediates and saddles, with protons passing directly or by way of the other molecules. It kept only paths on which the named etchant breaks the named bond, though a water may bind the centre too, and which leave the cluster's other bonds whole. So an attack by another of the molecules, on another bond or on a capping group may be faster. Most of that search ran on a quicker network that we taught to copy the potential, which then refined the lowest. All structures are closed shells, so no path by way of radicals, or of the solid's own electrons and holes, was searched.", "structures_and_vibrations": "B3LYP-D4 in PySCF, in a C-PCM continuum of water with SMD's radii (but at least 2 Å for metals), then converged the lowest candidates, followed each saddle downhill to both its ends by relaxations in short steps, and gave the vibrations, by differences of its forces. Its basis is def2-SVP on H to F, and def2-TZVP on heavier atoms without the main groups' f functions, with diffuse functions on N, chalcogens and halogens. Every structure, vibration and energy here is from DFT or beyond. ", "energies": "Final energies are single points by PySCF, in the def2-TZVPD basis with density fitting, in SMD's continuum of water at 25 °C, with SMD18's radii for Br and I and at least 2 Å for each metal. Elements past Kr have def2's scalar-relativistic core potentials, and there is no other relativity, no spin–orbit coupling and no counterpoise correction. The second continuum is C-PCM, with 1.2 times the van der Waals radii (1.32 Å for H, and at least 2.4 Å for metals) and no surface tensions. The values in a vacuum are on the same structures. There most ions with two or more negative charges don't bind their last electrons, which only the basis holds in. CCSD(T) is a composite estimate of its basis limit in a vacuum, with ωB97M-V's solvation energy added: Hartree–Fock in quadruple zeta, MP2's correlation extrapolated from triple and quadruple zeta (both by PySCF), and Psi4's DLPNO-CCSD(T) less its local MP2 in triple zeta, with its normal cut-offs, but for a tight one on pairs and looser ones on triples. The bases are jun-cc-pV(n+d)Z for H, B to F and Al to Cl, cc-pwCVnZ for the d block, and aug-cc-pwCVnZ less its highest diffuse shell for the heavier p block, with core potentials from Cu on. The d block's outer cores and the heavier p block's d shells are correlated, and other cores are frozen. On 14 small reactions of ours, the local approximation was 0.014 eV (0.6% of their mean size) from canonical CCSD(T) on average, and at most 0.04 eV (3%), and bound every complex a little too weakly.", "charges_and_bond_orders": "Charges, Wiberg's bond orders (both in intrinsic atomic orbitals) and frontier levels are ωB97M-V's in SMD. Atoms are numbered by their lines in that point's own structure, and angles are in degrees.", "free_energies": "A free energy adds to each method's energy the zero-point and thermal terms of a rigid rotor and harmonic oscillator, with Grimme's free-rotor entropy for soft modes, at 1 mol/L. Each state is the lowest arrangement that was found for it, with no symmetry number or entropy of conformers, so values are for one bond. Changes of conformer and of hydrogen bonds, the moves of protons away from an intermediate's centre or within the reactants' and products' complexes, and a metal's uptake of water are all taken to be fast.", "barriers_and_rates": "The barrier is the largest rise in free energy along the path, from the separate reactants, their complex, or any intermediate that is reached before that rise's top. B3LYP-D4, with estimated thermal terms, judges which minima off the path are so reached. But where such a minimum seemed deep enough to raise the barrier, and its way in lay within about 30 kJ/mol of that top, ωB97M-V at 25 °C settles it for all methods. Every method's barrier is along the path that is lowest by ωB97M-V, which needn't be its own lowest. Rates are Eyring's, with no tunnelling or recrossing. The continuum is that of pure water at 25 °C at every temperature, which is a rough stand-in for a hot or concentrated bath, and its own entropy is counted in the energy. Bringing molecules together costs a gas's entropy here, so a barrier from the separate reactants probably grows too fast with temperature, by roughly 15 kJ/mol in 100 K, and these rates give no reliable activation energy."}, "known_errors": "These calculations missed their check against measurements, in every method. On 31 measured rates of molecules in water, ωB97M-V's barriers are 13 kJ/mol (17%) off on average, which is over a hundredfold in rate. It orders 49 of 53 clearly different pairs of molecules' rates rightly, but its differences are about as far off as the measured ones are large. Against 19 etch rates of Si, Ge and their compounds, each taken as one site's barrier, it's 27 kJ/mol (30%) off, and orders only 16 of 21 clear pairs rightly, so it doesn't predict selectivities. Its 22 activation energies are 30 kJ/mol (51%) too low on average. No molecule tested an oxidation, fluoride's attack on Si, or any bond of Si or Ge but Si–O, and nothing tested HfO₂, ZrO₂, a low-k film or any III–V compound but AlN. For Si–Si and Si–H bonds, ωB97M-V's barriers are 4 kJ/mol (5%) off on average against five etch rates of silicon, in baths with no oxidant. In our own tests, three new searches in place of the one, with an earlier and less thorough way of following them up, moved 102 barriers by 4 kJ/mol (6%) on average, 13 of them by over 10, and by at most 26. Converging and vibrating the structures again in a triple-zeta basis on every atom moved 21 smaller cases' barriers by 1.2 kJ/mol (1.4%) on average, and by at most 4. The forces leave out the grid's response. Adding it, on a finer grid, moved 34 structures' free energies by 0.3 kJ/mol on average (0.4% of a typical barrier), and by at most 3.", "separate_reactants": {"about": "The zero of every level is the cluster alone at 1 mol/L, and the etchant together with its waters at 1 mol/L, each in the continuum.", "cluster": {"centre": "Si2", "centre's_charge": 0.55, "centre's_neighbours": [{"atoms": "Si2–Si5", "group": "SiH₃, which leaves", "length_ang": 2.353, "bond_order": 0.97, "charge": 0.38}, {"atoms": "Si2–F1", "group": "F", "length_ang": 1.655, "bond_order": 0.59, "charge": -0.59, "hydrogen_bonds_accepted": 0, "angle_from_the_leaving_atom": 108}, {"atoms": "Si2–Si3", "group": "SiH₃", "length_ang": 2.353, "bond_order": 0.97, "charge": 0.38, "angle_from_the_leaving_atom": 111}, {"atoms": "Si2–Si4", "group": "SiH₃", "length_ang": 2.353, "bond_order": 0.97, "charge": 0.38, "angle_from_the_leaving_atom": 111}], "highest_filled_eV": -9.659, "lowest_empty_eV": 0.557}, "etchant_with_its_waters": {"molecules": "F⁻ + 3 H₂O", "highest_filled_eV": -11.043, "imaginary_modes_counted_as_real_per_cm": ["44i"]}}, "mechanism": "associative: the centre takes a new group, and the bond breaks afterwards", "lowest_path_found": [{"point": "the reactants' complex", "molecules": "Si₄H₉F + F⁻ + 3 H₂O", "free_energy_at_25_C_kJ_per_mol": {"ωB97M-V": 26.8, "PBE0-D3(BJ)": 32.9, "r²SCAN-D4": 30.1, "LC-ωPBE-D3(BJ)": 30.8, "CCSD(T)": 35.1, "ωB97M-V in C-PCM": 27.6}, "energy_without_thermal_terms_by_ωB97M-V_kJ_per_mol": -37.5, "centre": "Si2", "centre's_charge": 0.54, "centre's_neighbours": [{"atoms": "Si2–Si5", "group": "SiH₃, which leaves", "length_ang": 2.346, "bond_order": 0.97, "charge": 0.39}, {"atoms": "Si2–F1", "group": "F", "length_ang": 1.68, "bond_order": 0.54, "charge": -0.62, "hydrogen_bonds_accepted": 0, "angle_from_the_leaving_atom": 104}, {"atoms": "Si2–Si3", "group": "SiH₃", "length_ang": 2.353, "bond_order": 0.97, "charge": 0.39, "angle_from_the_leaving_atom": 115}, {"atoms": "Si2–Si4", "group": "SiH₃", "length_ang": 2.349, "bond_order": 0.97, "charge": 0.39, "angle_from_the_leaving_atom": 115}], "imaginary_modes_counted_as_real_per_cm": ["55i"]}, {"point": "held point 1", "what": "No lower saddle was found for this part, in which Si2–F6 forms. In its place this is the structure relaxed with Si2–F6 held apart, from which DFT falls to the bonded side when it's let go.", "force_left_on_that_bond_eV_per_ang": 0.15, "free_energy_at_25_C_kJ_per_mol": {"ωB97M-V": 32.1, "PBE0-D3(BJ)": 38.2, "r²SCAN-D4": 32.7, "LC-ωPBE-D3(BJ)": 36.3, "CCSD(T)": 37.8, "ωB97M-V in C-PCM": 38.6}, "energy_without_thermal_terms_by_ωB97M-V_kJ_per_mol": -32.3, "centre": "Si2", "centre's_charge": 0.54, "centre's_neighbours": [{"atoms": "Si2–Si5", "group": "SiH₃, which leaves", "length_ang": 2.355, "bond_order": 0.97, "charge": 0.39}, {"atoms": "Si2–F1", "group": "F", "length_ang": 1.666, "bond_order": 0.57, "charge": -0.6, "hydrogen_bonds_accepted": 0, "angle_from_the_leaving_atom": 104}, {"atoms": "Si2–Si3", "group": "SiH₃", "length_ang": 2.357, "bond_order": 0.96, "charge": 0.4, "angle_from_the_leaving_atom": 113}, {"atoms": "Si2–Si4", "group": "SiH₃", "length_ang": 2.356, "bond_order": 0.97, "charge": 0.39, "angle_from_the_leaving_atom": 116}, {"atoms": "Si2–F6", "group": "F", "length_ang": 3.275, "bond_order": 0, "charge": -0.67, "hydrogen_bonds_accepted": 3, "angle_from_the_leaving_atom": 81}]}, {"point": "intermediate 1", "what": "an adduct", "molecules": "Si₄H₉F₂⁻ + 3 H₂O", "free_energy_at_25_C_kJ_per_mol": {"ωB97M-V": 4.6, "PBE0-D3(BJ)": 16.2, "r²SCAN-D4": 9.6, "LC-ωPBE-D3(BJ)": 14.3, "CCSD(T)": 17.2, "ωB97M-V in C-PCM": 3.3}, "energy_without_thermal_terms_by_ωB97M-V_kJ_per_mol": -65.3, "centre": "Si2", "centre's_charge": 0.61, "centre's_neighbours": [{"atoms": "Si2–Si5", "group": "SiH₃, which leaves", "length_ang": 2.348, "bond_order": 0.96, "charge": 0.36}, {"atoms": "Si2–F1", "group": "F", "length_ang": 1.741, "bond_order": 0.45, "charge": -0.67, "hydrogen_bonds_accepted": 0, "angle_from_the_leaving_atom": 97}, {"atoms": "Si2–Si3", "group": "SiH₃", "length_ang": 2.345, "bond_order": 0.96, "charge": 0.38, "angle_from_the_leaving_atom": 119}, {"atoms": "Si2–Si4", "group": "SiH₃", "length_ang": 2.346, "bond_order": 0.96, "charge": 0.37, "angle_from_the_leaving_atom": 118}, {"atoms": "Si2–F6", "group": "F", "length_ang": 2.017, "bond_order": 0.26, "charge": -0.65, "hydrogen_bonds_accepted": 2, "angle_from_the_leaving_atom": 83}]}, {"point": "held point 2", "what": "No lower saddle was found for this part, in which Si2–Si5 breaks. In its place this is the structure relaxed with Si2–Si5 held apart, from which DFT falls to the bonded side when it's let go.", "force_left_on_that_bond_eV_per_ang": 0.12, "free_energy_at_25_C_kJ_per_mol": {"ωB97M-V": 62.6, "PBE0-D3(BJ)": 79.9, "r²SCAN-D4": 71.3, "LC-ωPBE-D3(BJ)": 90.7, "CCSD(T)": 76.8, "ωB97M-V in C-PCM": 54.3}, "energy_without_thermal_terms_by_ωB97M-V_kJ_per_mol": -3.0, "centre": "Si2", "centre's_charge": 1.14, "centre's_neighbours": [{"atoms": "Si2–Si5", "group": "SiH₃, which leaves", "length_ang": 3.816, "bond_order": 0.05, "charge": -0.29}, {"atoms": "Si2–F1", "group": "F", "length_ang": 1.642, "bond_order": 0.6, "charge": -0.6, "hydrogen_bonds_accepted": 0, "angle_from_the_leaving_atom": 174}, {"atoms": "Si2–Si3", "group": "SiH₃", "length_ang": 2.345, "bond_order": 0.94, "charge": 0.34, "angle_from_the_leaving_atom": 72}, {"atoms": "Si2–Si4", "group": "SiH₃", "length_ang": 2.345, "bond_order": 0.94, "charge": 0.34, "angle_from_the_leaving_atom": 73}, {"atoms": "Si2–F6", "group": "F", "length_ang": 1.651, "bond_order": 0.58, "charge": -0.6, "hydrogen_bonds_accepted": 0, "angle_from_the_leaving_atom": 76}], "other_imaginary_modes_counted_as_real_per_cm": ["44i"]}, {"point": "intermediate 2", "what": "an intermediate with the bond broken and a new group on the centre", "molecules": "Si₃H₆F₂ + SiH₃⁻ + 3 H₂O", "free_energy_at_25_C_kJ_per_mol": {"ωB97M-V": 60.3, "PBE0-D3(BJ)": 76.1, "r²SCAN-D4": 69.3, "LC-ωPBE-D3(BJ)": 86.5, "CCSD(T)": 75.9, "ωB97M-V in C-PCM": 54.9}, "energy_without_thermal_terms_by_ωB97M-V_kJ_per_mol": -3.3, "centre": "Si2", "centre's_charge": 1.1, "centre's_neighbours": [{"atoms": "Si2–Si5", "group": "SiH₃, which leaves", "length_ang": 3.346, "bond_order": 0.14, "charge": -0.25}, {"atoms": "Si2–F1", "group": "F", "length_ang": 1.657, "bond_order": 0.56, "charge": -0.61, "hydrogen_bonds_accepted": 0, "angle_from_the_leaving_atom": 179}, {"atoms": "Si2–Si3", "group": "SiH₃", "length_ang": 2.337, "bond_order": 0.95, "charge": 0.35, "angle_from_the_leaving_atom": 74}, {"atoms": "Si2–Si4", "group": "SiH₃", "length_ang": 2.339, "bond_order": 0.95, "charge": 0.33, "angle_from_the_leaving_atom": 73}, {"atoms": "Si2–F6", "group": "F", "length_ang": 1.656, "bond_order": 0.57, "charge": -0.61, "hydrogen_bonds_accepted": 0, "angle_from_the_leaving_atom": 84}]}, {"point": "saddle 1", "what": "Between the two ends of its descents, Si2–O7 forms and H20 moves from O7 to Si5.", "unstable_mode_per_cm": "238i", "that_mode_mostly_changes": ["Si5–H20", "O7–H20"], "free_energy_at_25_C_kJ_per_mol": {"ωB97M-V": 71.6, "PBE0-D3(BJ)": 83.8, "r²SCAN-D4": 71.7, "LC-ωPBE-D3(BJ)": 95.3, "CCSD(T)": 85.5, "ωB97M-V in C-PCM": 65.4}, "energy_without_thermal_terms_by_ωB97M-V_kJ_per_mol": 15.9, "centre": "Si2", "centre's_charge": 1.14, "centre's_neighbours": [{"atoms": "Si2–Si5", "group": "SiH₃, which leaves", "length_ang": 4.384, "bond_order": 0, "charge": -0.14}, {"atoms": "Si2–F1", "group": "F", "length_ang": 1.644, "bond_order": 0.59, "charge": -0.6, "hydrogen_bonds_accepted": 0, "angle_from_the_leaving_atom": 65}, {"atoms": "Si2–Si3", "group": "SiH₃", "length_ang": 2.349, "bond_order": 0.94, "charge": 0.34, "angle_from_the_leaving_atom": 125}, {"atoms": "Si2–Si4", "group": "SiH₃", "length_ang": 2.351, "bond_order": 0.94, "charge": 0.33, "angle_from_the_leaving_atom": 66}, {"atoms": "Si2–F6", "group": "F", "length_ang": 1.697, "bond_order": 0.51, "charge": -0.64, "hydrogen_bonds_accepted": 0, "angle_from_the_leaving_atom": 137}, {"atoms": "Si2–O7", "group": "OH₂", "length_ang": 2.141, "bond_order": 0.28, "charge": -0.73, "hydrogen_bonds_accepted": 1, "angle_from_the_leaving_atom": 41}], "other_changing_bonds": [{"atoms": "Si5–H20", "length_ang": 2.002, "bond_order": 0.38}, {"atoms": "O7–H20", "length_ang": 1.116, "bond_order": 0.53}]}, {"point": "the products' complex", "molecules": "Si₃H₇OF₂⁻ + SiH₄ + 2 H₂O", "free_energy_at_25_C_kJ_per_mol": {"ωB97M-V": -90.1, "PBE0-D3(BJ)": -56.7, "r²SCAN-D4": -76.0, "LC-ωPBE-D3(BJ)": -69.3, "CCSD(T)": -75.5, "ωB97M-V in C-PCM": -92.8}, "energy_without_thermal_terms_by_ωB97M-V_kJ_per_mol": -156.2, "centre": "Si2", "centre's_charge": 1.18, "centre's_neighbours": [{"atoms": "Si2–Si5", "group": "SiH₄, which leaves", "length_ang": 4.256, "bond_order": 0, "charge": 0.58}, {"atoms": "Si2–F1", "group": "F", "length_ang": 1.783, "bond_order": 0.42, "charge": -0.67, "hydrogen_bonds_accepted": 0}, {"atoms": "Si2–Si3", "group": "SiH₃", "length_ang": 2.357, "bond_order": 0.91, "charge": 0.3}, {"atoms": "Si2–Si4", "group": "SiH₃", "length_ang": 2.357, "bond_order": 0.91, "charge": 0.28}, {"atoms": "Si2–F6", "group": "F", "length_ang": 1.776, "bond_order": 0.41, "charge": -0.63, "hydrogen_bonds_accepted": 1}, {"atoms": "Si2–O9", "group": "OH", "length_ang": 1.701, "bond_order": 0.68, "charge": -0.88, "hydrogen_bonds_accepted": 1}]}], "barrier": {"at_25_C_kJ_per_mol": {"ωB97M-V": 71.6, "PBE0-D3(BJ)": 83.8, "r²SCAN-D4": 71.7, "LC-ωPBE-D3(BJ)": 95.3, "CCSD(T)": 85.5, "ωB97M-V in C-PCM": 65.4}, "range_over_the_methods_kJ_per_mol": 29.9, "that_range_as_percent_of_ωB97M-V's_barrier": 42, "by_ωB97M-V_it_runs": "from the separate reactants to saddle 1", "its_parts_by_ωB97M-V_kJ_per_mol": {"energy_in_a_vacuum": -53.0, "the_continuum": 68.9, "zero_point_energy": -1.5, "thermal_enthalpy": -2.7, "minus_T_times_entropy": 60.0}, "the_same_rise_by_the_structures'_B3LYP-D4_kJ_per_mol": 100.3}, "rates": [{"celsius": 25, "barrier_by_ωB97M-V_kJ_per_mol": 71.6, "log10_of_the_rate_per_second_with_1_mol_per_L_of_etchant": {"ωB97M-V": 0.2, "PBE0-D3(BJ)": -1.9, "r²SCAN-D4": 0.2, "LC-ωPBE-D3(BJ)": -3.9, "CCSD(T)": -2.2, "ωB97M-V in C-PCM": 1.3}, "log10_of_the_dilute_rate_constant_from_the_separate_reactants_by_ωB97M-V_L_per_mol_s": 0.2}, {"celsius": 80, "barrier_by_ωB97M-V_kJ_per_mol": 82.4, "log10_of_the_rate_per_second_with_1_mol_per_L_of_etchant": {"ωB97M-V": 0.7, "PBE0-D3(BJ)": -1.1, "r²SCAN-D4": 0.7, "LC-ωPBE-D3(BJ)": -2.8, "CCSD(T)": -1.4, "ωB97M-V in C-PCM": 1.6}}], "net_reaction": {"about": "That bond's reaction with the neutral reagent, between separate molecules in the continuum with no explicit water, each at 1 mol/L but for water, which is pure. Against eight measured equilibria, ωB97M-V's net reactions are 28 kJ/mol (109%) too favourable for the four in which HF replaces a borate's OH, and 6 (47%) off on average for the rest. Against the NBS tables (Wagman et al., J. Phys. Chem. Ref. Data 11, Suppl. 2, 1982), ωB97M-V in SMD hydrates a lone HF 14 kJ/mol (43%) too weakly, and a water 4 kJ/mol (16%) too strongly, which by itself makes the side with HF too high.", "smiles": "F + F[Si]([SiH3])([SiH3])[SiH3] >> F[Si](F)([SiH3])[SiH3] + [SiH4]", "free_energy_at_25_C_kJ_per_mol": {"ωB97M-V": -130.2, "PBE0-D3(BJ)": -105.8, "r²SCAN-D4": -123.8, "LC-ωPBE-D3(BJ)": -113.7, "CCSD(T)": -124.0, "ωB97M-V in C-PCM": -131.6}, "energy_without_thermal_terms_by_ωB97M-V_kJ_per_mol": -122.4}, "other_saddles_or_held_points": {"about": "These are the structures' own B3LYP-D4 energies, with no thermal terms, above the reactants' complex. None is on the paths above.", "list": [{"between": ["intermediate 1", "an intermediate with the bond broken and a new group on the centre"], "is_a_saddle": false, "energy_kJ_per_mol": 63.2, "changing_bonds_ang": ["Si–Si 3.82"]}, {"between": ["the products' complex", "intermediate 1"], "is_a_saddle": true, "energy_kJ_per_mol": 83.6, "changing_bonds_ang": ["Si–O 1.89", "O–H 1.24", "O–H 1.18", "O–H 1.05"]}]}, "starts_in_the_search": 8155, "series": ["Si–SiH₃, with F or SiH₃ on the centre, in which what changes is the number of SiH₃ groups on the centre", "MF with three M′H₃ groups, one of which leaves, in which what changes is the elements M and M′", "Si(SiH₃)₂F–SiH₃ with each etchant"], "structures_ang": {"the separate cluster": ["F -0.665 1.652 -1.387", "Si -0.177 0.442 -0.370", "Si -0.262 -1.583 -1.567", "Si 2.020 0.928 0.317", "Si -1.659 0.408 1.457", "H 0.639 -1.534 -2.748", "H 0.185 -2.668 -0.656", "H -1.647 -1.870 -2.024", "H 2.937 0.975 -0.852", "H 2.462 -0.149 1.241", "H 2.073 2.232 1.028", "H -1.228 -0.676 2.378", "H -1.630 1.705 2.182", "H -3.047 0.138 1.001"], "the reactants' complex": ["F -0.458 -1.551 -3.050", "Si 0.152 -0.981 -1.593", "Si -0.902 1.110 -1.362", "Si 2.466 -0.822 -1.965", "Si -0.508 -2.600 -0.028", "F -0.249 0.999 2.447", "O 1.181 -0.160 0.700", "O 0.021 3.534 1.931", "O -2.773 0.398 2.476", "H -1.460 1.520 -2.681", "H -2.028 1.049 -0.393", "H 0.048 2.160 -0.914", "H 2.921 0.592 -1.894", "H 3.230 -1.614 -0.967", "H 2.806 -1.342 -3.319", "H -1.279 -3.685 -0.700", "H 0.673 -3.224 0.625", "H -1.374 -2.009 1.022", "H 1.737 -0.792 1.177", "H 0.609 0.279 1.406", "H 0.105 3.588 0.968", "H -0.082 2.560 2.118", "H -3.035 0.366 1.544", "H -1.802 0.624 2.451"], "held point 1": ["F -1.473 -2.614 -1.643", "Si -0.775 -1.313 -0.872", "Si -0.064 -2.108 1.229", "Si 1.021 -0.725 -2.280", "Si -2.527 0.254 -0.727", "F 0.662 0.877 1.094", "O -0.928 1.644 2.986", "O 0.188 2.411 -0.941", "O 3.230 0.566 1.179", "H 1.404 -1.998 1.405", "H -0.413 -3.558 1.288", "H -0.765 -1.438 2.351", "H 1.582 -1.988 -2.836", "H 0.568 0.117 -3.418", "H 2.099 -0.020 -1.546", "H -3.777 -0.507 -0.445", "H -2.712 0.979 -2.011", "H -2.319 1.231 0.366", "H -1.814 1.597 2.600", "H -0.323 1.335 2.254", "H 1.049 2.591 -1.344", "H 0.390 1.826 -0.159", "H 3.461 0.170 0.326", "H 2.238 0.669 1.143"], "intermediate 1": ["F 1.840 1.203 2.562", "Si 0.965 0.275 1.378", "Si -0.298 -1.003 2.883", "Si 2.824 -0.725 0.353", "Si -0.057 2.086 0.288", "F -0.051 -0.816 0.019", "O -2.752 -0.874 -0.425", "O 0.116 -0.690 -2.635", "O -2.361 0.470 -2.904", "H -1.758 -0.789 2.677", "H -0.041 -2.458 2.691", "H -0.008 -0.690 4.312", "H 2.739 -2.211 0.419", "H 4.122 -0.329 0.971", "H 2.897 -0.359 -1.090", "H -1.541 2.006 0.381", "H 0.347 3.406 0.853", "H 0.287 2.105 -1.161", "H -2.754 -0.391 -1.279", "H -1.803 -0.881 -0.177", "H 0.878 -0.135 -2.858", "H 0.123 -0.743 -1.648", "H -1.434 0.127 -2.889", "H -2.278 1.418 -2.721"], "held point 2": ["F 0.028 2.684 -2.112", "Si 0.332 1.830 -0.742", "Si 1.931 0.170 -1.173", "Si -1.668 1.510 0.439", "Si 1.229 0.186 2.583", "F 1.139 3.013 0.080", "O -0.493 -2.291 1.151", "O -0.949 0.114 -2.349", "O -1.656 -2.298 -1.309", "H 1.383 -1.195 -1.012", "H 2.394 0.319 -2.584", "H 3.119 0.338 -0.296", "H -2.765 2.177 -0.324", "H -1.600 2.156 1.776", "H -2.024 0.084 0.595", "H 2.429 -0.632 3.061", "H 1.912 1.548 2.600", "H 0.531 0.306 3.937", "H 0.177 -2.985 1.249", "H -0.014 -1.448 1.396", "H -1.743 0.512 -2.735", "H -1.240 -0.764 -1.994", "H -1.242 -3.014 -1.815", "H -1.209 -2.318 -0.423"], "intermediate 2": ["F 1.997 -1.919 0.651", "Si 0.879 -1.280 -0.393", "Si -1.159 -2.290 0.140", "Si 1.540 0.930 -0.781", "Si -1.384 0.075 -2.452", "F 1.369 -2.078 -1.760", "O 0.098 -0.077 2.045", "O -1.895 1.434 0.707", "O 2.311 1.412 2.913", "H -0.912 -3.385 1.131", "H -1.722 -2.938 -1.076", "H -2.175 -1.389 0.724", "H 2.890 1.149 -0.166", "H 1.703 1.154 -2.242", "H 0.643 1.961 -0.218", "H -2.836 -0.328 -2.677", "H -1.414 1.411 -3.184", "H -0.754 -0.761 -3.553", "H 0.833 0.494 2.357", "H -0.595 0.533 1.717", "H -2.761 1.063 0.937", "H -1.665 0.995 -0.147", "H 2.923 1.514 2.166", "H 2.086 2.322 3.163"], "saddle 1": ["F -0.645 1.875 -0.192", "Si -1.559 0.878 0.743", "Si -0.965 0.745 3.011", "Si -2.838 -0.720 -0.413", "Si 0.558 -1.095 -2.549", "F -2.803 2.021 0.906", "O 0.150 -0.379 0.457", "O 2.561 0.940 0.918", "O 3.741 0.663 -1.592", "H 0.278 1.526 3.257", "H -0.702 -0.668 3.394", "H -2.032 1.278 3.901", "H -2.342 -2.103 -0.194", "H -2.814 -0.437 -1.874", "H -4.256 -0.658 0.037", "H -0.141 -0.231 -3.583", "H 1.973 -1.023 -3.113", "H 0.177 -2.466 -3.075", "H 0.120 -1.235 0.919", "H 0.309 -0.648 -0.614", "H 1.711 0.451 0.821", "H 3.048 0.458 1.603", "H 3.133 0.073 -2.069", "H 3.339 0.753 -0.697"], "the products' complex": ["F -1.400 -2.635 -0.459", "Si -0.238 -1.287 -0.363", "Si -0.494 -1.020 -2.690", "Si -1.661 -0.289 1.229", "Si -0.290 2.897 -1.141", "F 0.944 0.037 -0.273", "O 2.056 1.112 1.945", "O 1.883 -1.601 2.778", "O 0.968 -2.339 0.212", "H 0.414 -0.024 -3.327", "H -0.273 -2.318 -3.396", "H -1.887 -0.602 -3.022", "H -1.984 -1.257 2.319", "H -1.134 0.940 1.886", "H -2.966 0.084 0.608", "H 0.883 2.596 -1.994", "H 0.122 3.007 0.277", "H -0.876 4.193 -1.572", "H 1.633 0.803 1.113", "H 1.388 1.677 2.361", "H 1.982 -0.635 2.638", "H 1.589 -1.923 1.898", "H 0.658 -3.255 0.265", "H -1.318 1.840 -1.293"]}, "run_times": ["search by a learned potential (OrbMol-v2) plus a model of solvation (24 atoms): 718 s on 32 vCPUs (AMD EPYC).", "convergence of saddles, with the descents to their ends, by B3LYP-D4 in C-PCM water, in PySCF, 6 runs (24 atoms): 360 to 782 s each on 8 vCPUs (AMD EPYC, Intel Xeon).", "relaxation of the lowest candidates by B3LYP-D4 in C-PCM water, in PySCF, 5 runs (24 atoms): 59 to 392 s each on 8 vCPUs (AMD EPYC, Intel Xeon).", "vibrations by B3LYP-D4 in C-PCM water, in PySCF, 8 runs (14 to 24 atoms): 146 to 682 s each on 16 vCPUs (AMD EPYC, Intel Xeon).", "search by a learned potential (OrbMol-v2) plus a model of solvation, 3 runs (10 to 14 atoms): 17 to 170 s each on 16 vCPUs (AMD EPYC, Intel Xeon).", "relaxation of the lowest candidates by B3LYP-D4 in C-PCM water, in PySCF, 5 runs (2 to 14 atoms): 12 to 149 s each on 4 vCPUs (AMD EPYC, Intel Xeon).", "vibrations by B3LYP-D4 in C-PCM water, in PySCF, 4 runs (2 to 11 atoms): 7 to 132 s each on 4 vCPUs (AMD EPYC, Intel Xeon).", "search by a learned potential (OrbMol-v2) plus a model of solvation, 2 runs (2 to 5 atoms): 11 to 16 s each on 4 vCPUs (AMD EPYC).", "def2-TZVPD single points in PySCF, in four functionals in SMD water, and in ωB97M-V also in C-PCM and a vacuum, 12 runs (2 to 24 atoms): 11 to 857 s each on 4 vCPUs (AMD EPYC, Intel Xeon)."]}